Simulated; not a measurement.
{"formula": "Mg3IrPd2Sn3", "space_group": "P-62m", "property": "Mössbauer parameters", "of": {"nucleus": "193Ir"}, "method": {"name": "r²SCAN", "program": "dft", "known_error": "These runs use's own PAW data, which differ from the ground state's."}, "notes": ["Spin–orbit coupling is left out, which can move the gradients at and beside Ir and Sn. In our tests it moved some heavy elements' by next to nothing, and Bi's in Bi₂Se₃ by over half."], "values": {"sites": {"Ir": {"isomer_shift_mm_per_s": -0.31, "quadrupole_splitting_mm_per_s": 2.4, "Vzz_1e21_V_per_m2": 15.6, "asymmetry": 0, "Vzz_axis": "along c"}}}, "structure": {"cell": {"a": 7.598, "c": 3.319}, "sites": [["Mg", "3f", 0.2757, 0, 0], ["Ir", "1b", 0, 0, 0.5], ["Pd", "2c", "1/3", "2/3", 0], ["Sn", "3g", 0.6291, 0, 0.5]], "relaxed_in": "r²SCAN", "starting_structure": "a calculated one from the Alexandria database"}, "ground_state": {"method": "r²SCAN", "program": "dft", "energy_above_hull_meV_per_atom": 99, "magnetic_order": "none"}, "notes_on_the_results": {"notes": ["The parameters are for atoms at rest. Velocities are for the γ ray of 73 keV. The splitting has the sign of eQVzz, for the ground level's tabulated quadrupole moment Q of +751 mb (Stone, IAEA, INDC(NDS)-0833, 2021).", "By Löwdin's projections in the DFT code, Ir's d orbitals hold 8.56 electrons, and dxy + dx²−y² − (dxz + dyz)/2 − dz² is +0.02, with z along the axis of Vzz. These counts move charge from anions to cations, so they compare only between sites with like neighbours, and to about 0.03 electron. A positive imbalance makes Vzz more positive, but uneven p orbitals, which aren't counted, often outweigh it.", "The isomer shift is against Ir metal, from the density at the nucleus by a straight line that is fitted to the measured shifts of 7 sites. So few sites make the known error itself unsure, and five of them are complex ions, which we calculated in salts of our own choice."]}, "run_times": {"this_property": ["r²SCAN single point with electric field gradients (9 atoms, 3,025 k-points): 1.7 min on 4 vCPUs (Intel Xeon).", "r²SCAN single point with electric field gradients on a coarser k-mesh as a check (9 atoms, 1,539 k-points): 74 s on 4 vCPUs (Intel Xeon).", "r²SCAN single point (9 atoms, 735 k-points): 37 s on 4 vCPUs (Intel Xeon).", "Together these used 14 vCPU-minutes."]}}